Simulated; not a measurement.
{"material": "amorphous Al₂O₃ on InGaAs₂", "family": "amorphous insulators on silicon, germanium and other cubic channels", "design": {"channel": "InGaAs2", "host": "Al", "guest": null, "share": 0.4, "nitrogen": 0}, "what": "one periodic stack of amorphous Al₂O₃ and InGaAs₂(001), with two interfaces", "formula": "Al68Ga24In24As40O114", "method": "A stack is periodic, with two abrupt interfaces on InGaAs₂(001), and has no native oxide, interlayer, hydrogen or fixed charge. Both of the channel's faces end in Ga and In. The insulator has just enough extra anions to take the electrons of the faces' cut bonds. The channel is an unstrained, ordered cell of eight atoms, and not a random alloy. The insulator was melted and quenched between the faces by the learned potential PET-MAD, with every mass set to 25 u, under restraints that keep the channel whole, its back bonds free of anions, the anions apart and the film unpolarised. Then r²SCAN relaxed it for up to about eight steps at one k-point, with the channel's inner planes held, and lined up the two sides by the potentials at their atoms. The insulator's edges are medians over 6 cells of the glass alone, which PET-MAD quenched and r²SCAN relaxed. They are from PBE0 with 1/ε∞ of exact exchange, in one snapshot of PET-MAD's zero-point and 300 K vibrations. The channel's edges are HSE06's at r²SCAN's lattice, with the valence edge raised as spin–orbit coupling raises r²SCAN's. The code is our DFT code, but for the channel's lattice and spin–orbit shift and the glass's ε∞, which are VASP's.", "check_against_measurements": {"summary": "This method failed its check, against internal photoemission from one group on 12 channels and photoemission from seven groups on silicon. Between channels, a change in the insulator's conduction edge over the channel's valence edge was 0.68 eV off (root mean square), where 0.5 was allowed and predicting no change gives 0.70. A change of insulator was 0.69 eV off for electrons, against 0.64, and 0.87 for holes, against 0.92. Without silica, both were about twice as far off as predicting no change. Against internal photoemission, the conduction edges of insulators other than silica lay 0.5 eV too low on silicon, on average, and 0.5 eV too high on germanium. Barriers for holes were 0.7 eV too high on average, and Al₂O₃'s and HfO₂'s on silicon 0.9 to 2.3 eV too high. Nine of the alloy channels weren't compared, SiGe among them. The channel's gap, which the barrier for electrons subtracts, is unchecked, as are the density, the permittivity and the bonds.", "properties": {}}, "caveats": ["The potential feels no long-range field, and it sets where the ions near the interface end up, and so the interface's dipole. Melting eight pairs again in r²SCAN moved their mean barriers by up to 0.7 eV, and the standard errors leave that out.", "A stack has a gap if r²SCAN gives it over 0.3 eV at its one k-point. The others are averaged in, and the mean is unsound if they are the majority.", "By our own rule, a cell is partly crystallised if its cations' strongest Bragg peak is over half a perfect crystal's. Glassy ones have 0.15 to 0.4 of it, and some lie between.", "The hybrid's gaps of these glasses can miss those of real films by about 2 eV either way. Silica's is 9.9 eV against a measured 8.9 (Afanas'ev and Stesmans, 2000)."], "against_photoemission": "In this design's mean, the insulator's conduction edge over the channel's valence edge is 0.17 eV above one group's measured value, and the barrier for holes is 1.03 eV above what follows from that group's gap of the insulator.", "this_stack": {"electron_barrier_ev": 2.907, "hole_barrier_ev": 3.822, "r2scan_gap_at_one_k_point_ev": 1.514}, "mean_of_all_stacks": {"electron_barrier_ev": 3.103, "hole_barrier_ev": 3.626, "percent_with_a_gap": 100.0}, "partly_crystallised": false, "strongest_bragg_peak_of_the_cations": 0.157, "mean_atom_of_the_channel_faces": {"bonds_to_insulator_anions": 2.5, "bonds_to_insulator_cations": 0.375, "bonds_along_the_face": 0.0, "share_with_under_four_bonds": 0.0}, "largest_force_left_ev_angstrom": 0.06, "quench_ps": 13.8, "structure_from_learned_potential": {"lattice_angstrom": [[11.782, 0.0, 0.0], [0.0, 11.782, 0.0], [0.0, 0.0, 31.844]], "sites_fractional": [["Ga", 0.0221, 0.0059, 0.468], ["In", 0.2448, 0.2487, 0.4655], ["Ga", 0.9665, 0.5115, 0.4663], ["In", 0.2678, 0.7786, 0.4404], ["Ga", 0.4944, 0.9945, 0.4536], ["In", 0.7218, 0.2112, 0.4677], ["Ga", 0.4912, 0.4767, 0.481], ["In", 0.7729, 0.7752, 0.4572], ["As", 0.1036, 0.382, 0.4242], ["As", 0.3865, 0.1394, 0.4157], ["As", 0.1095, 0.893, 0.4076], ["As", 0.3957, 0.6131, 0.4185], ["As", 0.6104, 0.37, 0.4235], ["As", 0.8883, 0.1231, 0.4222], ["As", 0.6152, 0.8716, 0.4105], ["As", 0.8849, 0.6309, 0.4119], ["Ga", 0.9983, 0.2523, 0.3733], ["In", 0.2592, 0.0117, 0.3679], ["Ga", 0.0036, 0.7523, 0.3671], ["In", 0.2471, 0.4992, 0.3729], ["Ga", 0.5046, 0.257, 0.3702], ["In", 0.7554, 0.0044, 0.3702], ["Ga", 0.4989, 0.743, 0.3687], ["In", 0.7438, 0.4946, 0.3724], ["As", 0.1151, 0.125, 0.3237], ["As", 0.385, 0.375, 0.3237], ["As", 0.1151, 0.625, 0.3237], ["As", 0.385, 0.875, 0.3237], ["As", 0.6151, 0.125, 0.3237], ["As", 0.885, 0.375, 0.3237], ["As", 0.6151, 0.625, 0.3237], ["As", 0.885, 0.875, 0.3237], ["Ga", 0.0, 0.0, 0.2775], ["In", 0.25, 0.25, 0.2775], ["Ga", 0.0, 0.5, 0.2775], ["In", 0.25, 0.75, 0.2775], ["Ga", 0.5, 0.0, 0.2775], ["In", 0.75, 0.25, 0.2775], ["Ga", 0.5, 0.5, 0.2775], ["In", 0.75, 0.75, 0.2775], ["As", 0.1151, 0.375, 0.2312], ["As", 0.385, 0.125, 0.2312], ["As", 0.1151, 0.875, 0.2312], ["As", 0.385, 0.625, 0.2312], ["As", 0.6151, 0.375, 0.2312], ["As", 0.885, 0.125, 0.2312], ["As", 0.6151, 0.875, 0.2312], ["As", 0.885, 0.625, 0.2312], ["Ga", 0.0, 0.25, 0.185], ["In", 0.25, 0.0, 0.185], ["Ga", 0.0, 0.75, 0.185], ["In", 0.25, 0.5, 0.185], ["Ga", 0.5, 0.25, 0.185], ["In", 0.75, 0.0, 0.185], ["Ga", 0.5, 0.75, 0.185], ["In", 0.75, 0.5, 0.185], ["As", 0.1151, 0.125, 0.1387], ["As", 0.385, 0.375, 0.1387], ["As", 0.1151, 0.625, 0.1387], ["As", 0.385, 0.875, 0.1387], ["As", 0.6151, 0.125, 0.1387], ["As", 0.885, 0.375, 0.1387], ["As", 0.6151, 0.625, 0.1387], ["As", 0.885, 0.875, 0.1387], ["Ga", 0.0006, 0.0027, 0.0921], ["In", 0.2518, 0.2484, 0.0938], ["Ga", 0.9996, 0.5027, 0.0926], ["In", 0.2515, 0.7513, 0.0918], ["Ga", 0.4987, 0.9981, 0.0917], ["In", 0.7506, 0.2511, 0.0948], ["Ga", 0.4996, 0.5064, 0.0923], ["In", 0.7539, 0.7484, 0.0905], ["As", 0.1239, 0.3819, 0.05], ["As", 0.3886, 0.1312, 0.0465], ["As", 0.1323, 0.8964, 0.0448], ["As", 0.3881, 0.6336, 0.0448], ["As", 0.6439, 0.4027, 0.0515], ["As", 0.8772, 0.1239, 0.0454], ["As", 0.6168, 0.8742, 0.0437], ["As", 0.8941, 0.6285, 0.0433], ["Ga", 0.9826, 0.2729, 0.0108], ["In", 0.2792, 0.9976, 0.9921], ["Ga", 0.0354, 0.7506, 0.0062], ["In", 0.2517, 0.5081, 0.9992], ["Ga", 0.5325, 0.2627, 0.0173], ["In", 0.7182, 0.0278, 0.9987], ["Ga", 0.5125, 0.7498, 0.9922], ["In", 0.7683, 0.5102, 0.9873], ["O", 0.7914, 0.4565, 0.5767], ["O", 0.218, 0.0505, 0.9316], ["O", 0.3605, 0.1462, 0.8416], ["Al", 0.5217, 0.2042, 0.9346], ["O", 0.0694, 0.6453, 0.5945], ["O", 0.7709, 0.6369, 0.9353], ["Al", 0.0243, 0.7666, 0.5086], ["O", 0.4174, 0.5091, 0.7527], ["Al", 0.75, 0.1617, 0.575], ["Al", 0.9425, 0.4791, 0.7333], ["Al", 0.0312, 0.0665, 0.6367], ["O", 0.5923, 0.4227, 0.6152], ["Al", 0.3729, 0.0765, 0.7931], ["O", 0.2678, 0.999, 0.5569], ["O", 0.2418, 0.6461, 0.7018], ["O", 0.277, 0.2864, 0.6981], ["Al", 0.3876, 0.8563, 0.837], ["O", 0.9485, 0.8084, 0.9606], ["Al", 0.219, 0.6801, 0.8394], ["O", 0.4887, 0.91, 0.709], ["O", 0.6708, 0.7143, 0.8615], ["Al", 0.1485, 0.3221, 0.7293], ["Al", 0.8781, 0.7176, 0.6824], ["O", 0.3768, 0.4729, 0.6649], ["O", 0.9455, 0.1549, 0.6702], ["O", 0.6094, 0.4288, 0.5224], ["Al", 0.1516, 0.0919, 0.5414], ["Al", 0.1308, 0.5153, 0.7936], ["O", 0.9031, 0.8514, 0.7131], ["O", 0.081, 0.6279, 0.8331], ["O", 0.5837, 0.6052, 0.976], ["Al", 0.9131, 0.9521, 0.5601], ["Al", 0.3594, 0.6471, 0.5534], ["O", 0.9887, 0.035, 0.9147], ["O", 0.7705, 0.0141, 0.5562], ["O", 0.747, 0.2085, 0.8965], ["Al", 0.0928, 0.1331, 0.9206], ["O", 0.4477, 0.1595, 0.7558], ["Al", 0.8965, 0.7035, 0.9256], ["O", 0.6749, 0.4276, 0.9394], ["Al", 0.7811, 0.8376, 0.7478], ["O", 0.1296, 0.8946, 0.7434], ["Al", 0.1419, 0.6071, 0.9291], ["O", 0.136, 0.4457, 0.6868], ["Al", 0.5645, 0.3515, 0.5661], ["Al", 0.8122, 0.7396, 0.8425], ["O", 0.4267, 0.623, 0.6031], ["O", 0.6415, 0.5104, 0.7135], ["Al", 0.9926, 0.7665, 0.6089], ["O", 0.2465, 0.5377, 0.5475], ["Al", 0.3701, 0.582, 0.7056], ["O", 0.3657, 0.3835, 0.4952], ["O", 0.1044, 0.9931, 0.6764], ["O", 0.5717, 0.0469, 0.9113], ["O", 0.8497, 0.5853, 0.8389], ["Al", 0.7362, 0.5215, 0.5265], ["O", 0.742, 0.7298, 0.7105], ["O", 0.7108, 0.1311, 0.6332], ["O", 0.0341, 0.4249, 0.8209], ["O", 0.5039, 0.2237, 0.6706], ["O", 0.3693, 0.8552, 0.6344], ["O", 0.1668, 0.811, 0.502], ["Al", 0.3721, 0.5425, 0.8952], ["O", 0.3405, 0.4245, 0.8619], ["Al", 0.6857, 0.3467, 0.8949], ["Al", 0.5492, 0.8997, 0.7569], ["O", 0.965, 0.3968, 0.8908], ["O", 0.8127, 0.4479, 0.7599], ["O", 0.3155, 0.0608, 0.6966], ["O", 0.1632, 0.0913, 0.4843], ["O", 0.3717, 0.5141, 0.9497], ["Al", 0.0456, 0.8696, 0.7], ["O", 0.24, 0.0355, 0.779], ["O", 0.9136, 0.3941, 0.98], ["Al", 0.2995, 0.3897, 0.5459], ["O", 0.1443, 0.4642, 0.9446], ["Al", 0.1175, 0.2935, 0.5818], ["Al", 0.2855, 0.8876, 0.5195], ["Al", 0.9556, 0.1874, 0.7267], ["O", 0.1262, 0.2167, 0.877], ["O", 0.9244, 0.2081, 0.8305], ["O", 0.1075, 0.1688, 0.7328], ["O", 0.7812, 0.2167, 0.7183], ["O", 0.5969, 0.2099, 0.5761], ["Al", 0.1501, 0.9226, 0.797], ["Al", 0.3417, 0.4411, 0.7998], ["Al", 0.4916, 0.9205, 0.9246], ["O", 0.0269, 0.4011, 0.5614], ["O", 0.9529, 0.8059, 0.5553], ["O", 0.8606, 0.4489, 0.5036], ["Al", 0.0262, 0.3006, 0.8522], ["O", 0.6913, 0.616, 0.4838], ["O", 0.4705, 0.6217, 0.5159], ["Al", 0.4567, 0.4829, 0.6193], ["O", 0.2407, 0.8256, 0.8252], ["O", 0.972, 0.9477, 0.6116], ["Al", 0.3919, 0.1916, 0.7027], ["Al", 0.4093, 0.2865, 0.8647], ["O", 0.5121, 0.9605, 0.5529], ["O", 0.056, 0.2389, 0.9588], ["O", 0.454, 0.3338, 0.81], ["O", 0.6062, 0.1584, 0.9802], ["O", 0.2209, 0.3686, 0.6076], ["Al", 0.9104, 0.9201, 0.9235], ["O", 0.0442, 0.7462, 0.6678], ["O", 0.3857, 0.9396, 0.884], ["O", 0.5943, 0.7688, 0.7748], ["Al", 0.5605, 0.4827, 0.7577], ["Al", 0.407, 0.9641, 0.6705], ["Al", 0.5238, 0.4773, 0.9515], ["Al", 0.3194, 0.0801, 0.8911], ["Al", 0.1016, 0.5996, 0.6949], ["O", 0.5488, 0.2915, 0.8876], ["O", 0.3814, 0.1967, 0.9152], ["Al", 0.6396, 0.9685, 0.5289], ["O", 0.6217, 0.547, 0.8026], ["O", 0.3499, 0.7946, 0.5553], ["O", 0.8304, 0.8076, 0.7967], ["O", 0.4162, 0.9012, 0.9723], ["Al", 0.3999, 0.9417, 0.5863], ["O", 0.0031, 0.6131, 0.9088], ["O", 0.6167, 0.0634, 0.4855], ["O", 0.6882, 0.6442, 0.5606], ["O", 0.4538, 0.9485, 0.799], ["Al", 0.0218, 0.3807, 0.941], ["O", 0.7891, 0.2412, 0.5276], ["Al", 0.6044, 0.6959, 0.5184], ["Al", 0.8178, 0.2225, 0.6533], ["O", 0.1501, 0.6707, 0.9784], ["O", 0.9308, 0.5754, 0.6904], ["Al", 0.6286, 0.6642, 0.9152], ["O", 0.4878, 0.333, 0.9682], ["O", 0.2083, 0.2625, 0.5371], ["Al", 0.1836, 0.0393, 0.7239], ["O", 0.4869, 0.6656, 0.6851], ["O", 0.4401, 0.7205, 0.8409], ["Al", 0.2519, 0.3927, 0.6598], ["Al", 0.7147, 0.7122, 0.6083], ["Al", 0.0913, 0.5493, 0.5556], ["O", 0.8643, 0.2475, 0.5982], ["O", 0.6899, 0.9658, 0.7494], ["O", 0.0405, 0.9694, 0.8264], ["O", 0.0103, 0.0293, 0.5293], ["O", 0.9902, 0.3364, 0.7319], ["Al", 0.983, 0.5326, 0.859], ["O", 0.6739, 0.1741, 0.7977], ["O", 0.8782, 0.8073, 0.8861], ["O", 0.5641, 0.7922, 0.934], ["Al", 0.8774, 0.3523, 0.5521], ["O", 0.2527, 0.6411, 0.8924], ["O", 0.3716, 0.9041, 0.4746], ["O", 0.8506, 0.7495, 0.6278], ["Al", 0.6366, 0.6432, 0.6909], ["O", 0.0346, 0.6117, 0.5074], ["O", 0.4546, 0.0435, 0.6259], ["O", 0.8944, 0.0834, 0.7648], ["O", 0.0576, 0.5645, 0.7499], ["O", 0.7433, 0.3669, 0.8432], ["Al", 0.7477, 0.103, 0.7547], ["O", 0.605, 0.3419, 0.7497], ["O", 0.5247, 0.5565, 0.8988], ["O", 0.7041, 0.5981, 0.6444], ["Al", 0.5738, 0.6881, 0.8198], ["Al", 0.7194, 0.0598, 0.8981], ["O", 0.7771, 0.9773, 0.9388], ["O", 0.0982, 0.1496, 0.5951], ["Al", 0.7318, 0.4624, 0.6268], ["Al", 0.5468, 0.2457, 0.7827], ["O", 0.5992, 0.7906, 0.6232], ["O", 0.4217, 0.3903, 0.5768], ["O", 0.2145, 0.3871, 0.7744], ["Al", 0.4664, 0.7417, 0.6363], ["O", 0.7806, 0.3694, 0.6661], ["O", 0.9339, 0.8535, 0.4768], ["Al", 0.9265, 0.054, 0.8205], ["Al", 0.7762, 0.2109, 0.8401], ["O", 0.7924, 0.0456, 0.8488], ["Al", 0.7616, 0.488, 0.8111], ["Al", 0.5601, 0.1498, 0.6284], ["O", 0.2694, 0.5738, 0.8063], ["Al", 0.7267, 0.3713, 0.7192], ["O", 0.6641, 0.8304, 0.5099]]}, "structure_after_r2scan": {"lattice_angstrom": [[11.782, 0.0, 0.0], [0.0, 11.782, 0.0], [0.0, 0.0, 31.844]], "sites_fractional": [["Ga", 0.01, 0.9871, 0.4686], ["In", 0.2315, 0.229, 0.4652], ["Ga", 0.9615, 0.4989, 0.4668], ["In", 0.2613, 0.7656, 0.4398], ["Ga", 0.4883, 0.9843, 0.453], ["In", 0.7171, 0.1992, 0.4684], ["Ga", 0.5028, 0.4702, 0.4769], ["In", 0.7664, 0.7599, 0.4567], ["As", 0.0999, 0.3727, 0.4242], ["As", 0.3825, 0.1327, 0.4162], ["As", 0.1054, 0.8847, 0.4082], ["As", 0.3967, 0.6091, 0.4171], ["As", 0.614, 0.3597, 0.4219], ["As", 0.8853, 0.115, 0.4231], ["As", 0.613, 0.8641, 0.4103], ["As", 0.8852, 0.6216, 0.4117], ["Ga", 0.9946, 0.2471, 0.3733], ["In", 0.2544, 0.0066, 0.3684], ["Ga", 0.9993, 0.7476, 0.3671], ["In", 0.244, 0.4941, 0.3735], ["Ga", 0.5008, 0.2525, 0.3702], ["In", 0.7518, 0.0004, 0.3707], ["Ga", 0.4947, 0.7406, 0.368], ["In", 0.7419, 0.49, 0.372], ["As", 0.1151, 0.125, 0.3237], ["As", 0.385, 0.375, 0.3237], ["As", 0.1151, 0.625, 0.3237], ["As", 0.385, 0.875, 0.3237], ["As", 0.6151, 0.125, 0.3237], ["As", 0.885, 0.375, 0.3237], ["As", 0.6151, 0.625, 0.3237], ["As", 0.885, 0.875, 0.3237], ["Ga", 0.0, 0.0, 0.2775], ["In", 0.25, 0.25, 0.2775], ["Ga", 0.0, 0.5, 0.2775], ["In", 0.25, 0.75, 0.2775], ["Ga", 0.5, 0.0, 0.2775], ["In", 0.75, 0.25, 0.2775], ["Ga", 0.5, 0.5, 0.2775], ["In", 0.75, 0.75, 0.2775], ["As", 0.1151, 0.375, 0.2312], ["As", 0.385, 0.125, 0.2312], ["As", 0.1151, 0.875, 0.2312], ["As", 0.385, 0.625, 0.2312], ["As", 0.6151, 0.375, 0.2312], ["As", 0.885, 0.125, 0.2312], ["As", 0.6151, 0.875, 0.2312], ["As", 0.885, 0.625, 0.2312], ["Ga", 0.0, 0.25, 0.185], ["In", 0.25, 0.0, 0.185], ["Ga", 0.0, 0.75, 0.185], ["In", 0.25, 0.5, 0.185], ["Ga", 0.5, 0.25, 0.185], ["In", 0.75, 0.0, 0.185], ["Ga", 0.5, 0.75, 0.185], ["In", 0.75, 0.5, 0.185], ["As", 0.1151, 0.125, 0.1387], ["As", 0.385, 0.375, 0.1387], ["As", 0.1151, 0.625, 0.1387], ["As", 0.385, 0.875, 0.1387], ["As", 0.6151, 0.125, 0.1387], ["As", 0.885, 0.375, 0.1387], ["As", 0.6151, 0.625, 0.1387], ["As", 0.885, 0.875, 0.1387], ["Ga", 0.0001, 0.0011, 0.0925], ["In", 0.2525, 0.2472, 0.0938], ["Ga", 0.9992, 0.5021, 0.0926], ["In", 0.2513, 0.7513, 0.0918], ["Ga", 0.499, 0.996, 0.0915], ["In", 0.7516, 0.2499, 0.0945], ["Ga", 0.499, 0.5059, 0.0922], ["In", 0.754, 0.7476, 0.0901], ["As", 0.1196, 0.3765, 0.0501], ["As", 0.3863, 0.1264, 0.0462], ["As", 0.128, 0.8927, 0.0447], ["As", 0.3841, 0.6289, 0.0443], ["As", 0.6403, 0.3987, 0.0508], ["As", 0.8736, 0.1167, 0.0454], ["As", 0.6114, 0.8673, 0.0431], ["As", 0.8903, 0.6228, 0.0427], ["Ga", 0.9777, 0.2662, 0.0116], ["In", 0.2742, 0.9926, 0.9923], ["Ga", 0.0317, 0.745, 0.0063], ["In", 0.2453, 0.5015, 0.9992], ["Ga", 0.5299, 0.2563, 0.0169], ["In", 0.7134, 0.0211, 0.9987], ["Ga", 0.5062, 0.7415, 0.9917], ["In", 0.7619, 0.5012, 0.9869], ["O", 0.7848, 0.4391, 0.5766], ["O", 0.2105, 0.0424, 0.9316], ["O", 0.3501, 0.1356, 0.8413], ["Al", 0.5148, 0.1951, 0.9345], ["O", 0.0603, 0.6006, 0.5978], ["O", 0.7637, 0.6294, 0.9356], ["Al", 0.0226, 0.7515, 0.5113], ["O", 0.4075, 0.4964, 0.7528], ["Al", 0.7434, 0.1441, 0.576], ["Al", 0.9347, 0.4679, 0.7351], ["Al", 0.0182, 0.068, 0.6358], ["O", 0.5805, 0.4054, 0.6139], ["Al", 0.3634, 0.0643, 0.7931], ["O", 0.2589, 0.977, 0.5574], ["O", 0.2334, 0.6323, 0.7011], ["O", 0.2704, 0.2728, 0.7022], ["Al", 0.3787, 0.8454, 0.8368], ["O", 0.9442, 0.8017, 0.9604], ["Al", 0.21, 0.6695, 0.8397], ["O", 0.4794, 0.897, 0.7095], ["O", 0.6638, 0.7046, 0.8616], ["Al", 0.1398, 0.3085, 0.7323], ["Al", 0.8685, 0.7043, 0.6832], ["O", 0.3679, 0.4566, 0.6651], ["O", 0.9412, 0.1565, 0.6715], ["O", 0.6071, 0.4111, 0.5214], ["Al", 0.1343, 0.0552, 0.543], ["Al", 0.1215, 0.5031, 0.7956], ["O", 0.892, 0.8363, 0.7128], ["O", 0.0724, 0.6157, 0.8346], ["O", 0.5767, 0.5971, 0.9751], ["Al", 0.8998, 0.9339, 0.5634], ["Al", 0.3567, 0.6315, 0.5522], ["O", 0.9827, 0.0265, 0.9137], ["O", 0.7577, 0.9967, 0.5556], ["O", 0.7387, 0.1977, 0.8959], ["Al", 0.0856, 0.1252, 0.9211], ["O", 0.4404, 0.1459, 0.7562], ["Al", 0.8894, 0.6958, 0.9265], ["O", 0.6686, 0.4192, 0.9382], ["Al", 0.7668, 0.8211, 0.748], ["O", 0.117, 0.8848, 0.741], ["Al", 0.1338, 0.5988, 0.9293], ["O", 0.1292, 0.4306, 0.6909], ["Al", 0.5564, 0.3346, 0.5646], ["Al", 0.8055, 0.7287, 0.843], ["O", 0.4167, 0.6041, 0.6027], ["O", 0.6292, 0.4957, 0.7135], ["Al", 0.9874, 0.7205, 0.6105], ["O", 0.2431, 0.5253, 0.5442], ["Al", 0.3615, 0.5671, 0.7051], ["O", 0.3744, 0.3817, 0.486], ["O", 0.0926, 0.9869, 0.6741], ["O", 0.5642, 0.0371, 0.911], ["O", 0.8404, 0.5742, 0.8395], ["Al", 0.7321, 0.5038, 0.526], ["O", 0.7309, 0.7144, 0.7092], ["O", 0.7024, 0.1177, 0.6342], ["O", 0.0216, 0.4144, 0.8217], ["O", 0.4937, 0.2096, 0.6705], ["O", 0.3616, 0.8398, 0.6342], ["O", 0.1647, 0.7945, 0.5018], ["Al", 0.364, 0.5319, 0.8957], ["O", 0.3323, 0.4138, 0.8626], ["Al", 0.6781, 0.3364, 0.8942], ["Al", 0.5409, 0.8896, 0.7572], ["O", 0.9554, 0.386, 0.8918], ["O", 0.8026, 0.4392, 0.7599], ["O", 0.3067, 0.0475, 0.6952], ["O", 0.1485, 0.0796, 0.4875], ["O", 0.3654, 0.5045, 0.9501], ["Al", 0.0319, 0.8627, 0.697], ["O", 0.233, 0.0206, 0.7774], ["O", 0.9084, 0.3868, 0.9809], ["Al", 0.3083, 0.3884, 0.5344], ["O", 0.1373, 0.456, 0.9444], ["Al", 0.1272, 0.2786, 0.5777], ["Al", 0.2856, 0.87, 0.519], ["Al", 0.9471, 0.1785, 0.728], ["O", 0.1184, 0.2087, 0.8773], ["O", 0.9167, 0.1963, 0.8306], ["O", 0.0985, 0.1563, 0.7338], ["O", 0.7714, 0.2051, 0.7187], ["O", 0.5895, 0.1936, 0.576], ["Al", 0.1413, 0.9091, 0.7949], ["Al", 0.3326, 0.4301, 0.8007], ["Al", 0.4836, 0.9115, 0.9244], ["O", 0.024, 0.3775, 0.5582], ["O", 0.9656, 0.7919, 0.5615], ["O", 0.8557, 0.4335, 0.5031], ["Al", 0.0162, 0.2903, 0.8529], ["O", 0.682, 0.5977, 0.4826], ["O", 0.4689, 0.607, 0.5157], ["Al", 0.4424, 0.4621, 0.618], ["O", 0.2324, 0.8136, 0.824], ["O", 0.9345, 0.967, 0.6138], ["Al", 0.384, 0.1773, 0.7035], ["Al", 0.4007, 0.2757, 0.865], ["O", 0.4981, 0.9492, 0.5497], ["O", 0.0493, 0.2303, 0.9595], ["O", 0.4446, 0.3225, 0.8101], ["O", 0.6018, 0.1509, 0.9797], ["O", 0.2103, 0.3464, 0.6126], ["Al", 0.9043, 0.9118, 0.9233], ["O", 0.0357, 0.736, 0.6658], ["O", 0.3768, 0.9295, 0.8836], ["O", 0.5932, 0.7607, 0.7747], ["Al", 0.5502, 0.4692, 0.7584], ["Al", 0.3991, 0.9491, 0.6704], ["Al", 0.5176, 0.4685, 0.9512], ["Al", 0.311, 0.0698, 0.891], ["Al", 0.0947, 0.5829, 0.6972], ["O", 0.541, 0.2816, 0.8871], ["O", 0.3748, 0.1858, 0.915], ["Al", 0.6293, 0.9549, 0.5279], ["O", 0.6133, 0.537, 0.8023], ["O", 0.3485, 0.7779, 0.555], ["O", 0.8233, 0.7906, 0.7959], ["O", 0.4091, 0.8958, 0.972], ["Al", 0.3943, 0.926, 0.5864], ["O", 0.9941, 0.6033, 0.9097], ["O", 0.6105, 0.0519, 0.4847], ["O", 0.6906, 0.6302, 0.5591], ["O", 0.4456, 0.9374, 0.7991], ["Al", 0.0154, 0.3718, 0.9416], ["O", 0.7851, 0.2231, 0.5281], ["Al", 0.6011, 0.6811, 0.5184], ["Al", 0.8087, 0.2107, 0.6542], ["O", 0.1449, 0.6634, 0.9784], ["O", 0.9262, 0.5643, 0.6916], ["Al", 0.6209, 0.6545, 0.9156], ["O", 0.4827, 0.3244, 0.9676], ["O", 0.2158, 0.2712, 0.5322], ["Al", 0.1736, 0.0278, 0.7225], ["O", 0.4773, 0.652, 0.6845], ["O", 0.4341, 0.7112, 0.8394], ["Al", 0.2422, 0.3754, 0.6629], ["Al", 0.7061, 0.6947, 0.608], ["Al", 0.0874, 0.5223, 0.5544], ["O", 0.8549, 0.2328, 0.5991], ["O", 0.6815, 0.9539, 0.7488], ["O", 0.0327, 0.9565, 0.8247], ["O", 0.9972, 0.0001, 0.5294], ["O", 0.9818, 0.3255, 0.7355], ["Al", 0.9729, 0.5215, 0.8604], ["O", 0.6654, 0.1609, 0.7979], ["O", 0.8712, 0.798, 0.8862], ["O", 0.5558, 0.7832, 0.9335], ["Al", 0.873, 0.3337, 0.553], ["O", 0.2454, 0.6313, 0.8926], ["O", 0.3645, 0.8931, 0.4728], ["O", 0.8433, 0.7277, 0.6275], ["Al", 0.6259, 0.6265, 0.6902], ["O", 0.0289, 0.5966, 0.5091], ["O", 0.4507, 0.0261, 0.6257], ["O", 0.8854, 0.0728, 0.765], ["O", 0.0492, 0.5541, 0.7519], ["O", 0.735, 0.3551, 0.8424], ["Al", 0.7391, 0.0905, 0.7547], ["O", 0.5971, 0.3293, 0.7509], ["O", 0.5163, 0.5477, 0.8985], ["O", 0.6915, 0.581, 0.6434], ["Al", 0.5683, 0.679, 0.8196], ["Al", 0.7116, 0.0492, 0.8981], ["O", 0.7712, 0.9687, 0.9388], ["O", 0.0953, 0.1354, 0.5904], ["Al", 0.7198, 0.4453, 0.6259], ["Al", 0.5381, 0.2329, 0.7836], ["O", 0.588, 0.7727, 0.6202], ["O", 0.413, 0.3772, 0.5726], ["O", 0.2044, 0.3745, 0.7773], ["Al", 0.4561, 0.7242, 0.6351], ["O", 0.7693, 0.357, 0.6663], ["O", 0.9263, 0.8315, 0.4798], ["Al", 0.9192, 0.0424, 0.8206], ["Al", 0.7683, 0.1988, 0.8398], ["O", 0.7847, 0.0336, 0.8487], ["Al", 0.753, 0.4778, 0.8112], ["Al", 0.5528, 0.1359, 0.6289], ["O", 0.2603, 0.5629, 0.8068], ["Al", 0.7167, 0.3594, 0.7195], ["O", 0.6552, 0.8165, 0.509]]}, "definitions": "The barrier for holes is the channel's valence edge less the insulator's, and that for electrons is the insulator's conduction edge less the channel's. By our own rule, the glass's valence edge passes over one filled level for every 20 anions, which in oxides usually puts it 0.2 to 0.7 eV under the highest, and with nitrogen can put it further. Its conduction edge passes over up to as many empty levels that are spread over fewer than ten atoms.", "run_times": ["r²SCAN and HSE06 on the channel's crystal in our DFT code (8 atoms): 279 s on 16 vCPUs (AMD EPYC).", "melt, quench and vibrations of the glass with PET-MAD, 6 runs (125 atoms): 1,840 to 2,189 s each on 4 vCPUs (Intel Xeon).", "r²SCAN relaxation of the glass in our DFT code, 6 runs (125 atoms): 111 to 282 s each on 16 vCPUs (AMD EPYC, Intel Xeon).", "levels of the glass in our DFT code, once with HSE06 and twice with dielectric-dependent PBE0, 6 runs (125 atoms): 141 to 354 s each on 16 vCPUs (AMD EPYC, Intel Xeon).", "melt and quench of the insulator on the channel with PET-MAD, 10 runs (270 atoms): 968 to 1,851 s each on 16 vCPUs (AMD EPYC, Intel Xeon).", "r²SCAN relaxation of the stack in our DFT code, 10 runs (270 atoms): 199 to 437 s each on 16 vCPUs (AMD EPYC, Intel Xeon)."]}